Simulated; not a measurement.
{"formula": "AgNbF6", "space_group": "C2/m", "property": "relaxed structure and formation energy", "method": {"name": "r²SCAN", "program": "dft", "known_error": "On oxides and halides in our tests, it missed measured formation enthalpies by 0.07 eV per atom and volumes by 1% on average. Its competing phases and elements may have used any of our builds. Put on one zero, their energies agreed within 0.13 meV per atom in nine of ten, but about one magnetic run in fifty ended in another state."}, "notes": ["The hull is built from a list of measured and predicted phases of these elements, in the same method. Most of those were relaxed by a learned potential and then loosely by DFT, which in a few left the potential's cell as it was.", "In our tests the cohesive energies of 22 transition metals missed by 0.4 eV per atom on average, and a compound carries its elements' errors in proportion.", "A label such as F1 counts that element's sites, in the structure's order.", "The formation energy is relative to fcc Ag, bcc Nb and F₂ molecules.", "r²SCAN puts Cu's and Ag's filled d levels too high, so such a compound's gap is typically 1 to 2 eV too narrow, and can close."], "values": {"formation_energy_eV_per_atom": -2.85, "energy_above_hull_meV_per_atom": 10, "cohesive_energy_eV_per_atom": 4.67, "band_gap_eV": 3.02, "gap_is_direct": false, "least_direct_gap_eV": 3.06, "density_g_per_cm3": 4.02, "volume_Å3_per_atom": 16.27, "magnetic_order": "none", "dimensions_of_bonding": 3, "is_polar": false, "nearest_neighbours_Å": {"Nb–F": 1.91, "Ag–F": 2.42}, "neighbours": {"Ag": "6 F (4 at 2.42 and 2 at 2.51 Å) [AgF₆ octahedron, angles 77 to 103°]", "Nb": "6 F at 1.91 Å [NbF₆ octahedron]", "F1": "1 Nb at 1.91 Å and 1 Ag at 2.51 Å (Nb–F–Ag 121°)", "F2": "1 Nb at 1.91 Å and 1 Ag at 2.42 Å (Nb–F–Ag 153°)"}, "shortest_distances_of_other_pairs_Å": {"Ag–Nb": 3.85}, "lowest_mixture_of_other_formulas": [{"formula": "NbF5", "space_group": "C2/m", "share_of_atoms": 0.75, "formation_energy_eV_per_atom": -3.339, "structure_is_from": "the Materials Project"}, {"formula": "AgF", "space_group": "P6_3/mmc", "share_of_atoms": 0.25, "formation_energy_eV_per_atom": -1.159, "structure_is_from": "our own calculations"}], "energy_above_that_mixture_meV_per_atom": -56}, "structure": {"cell": {"a": 8.256, "b": 6.442, "c": 5.41, "beta": 115.24}, "sites": [["Ag", "2a", 0, 0, 0], ["Nb", "2d", 0, 0.5, 0.5], ["F", "4i", 0.2599, 0, 0.464], ["F", "8j", 0.0654, 0.2917, 0.776]], "relaxed_in": "r²SCAN", "before_relaxation": {"source": "a calculated one from the Alexandria database", "space_group": "C2/m", "cell": {"a": 7.733, "b": 6.686, "c": 5.392, "beta": 109.84}, "sites": [["Ag", "2a", 0, 0, 0], ["Nb", "2d", 0, 0.5, 0.5], ["F", "4i", 0.2458, 0, 0.4827], ["F", "8j", 0.0617, 0.2957, 0.7725]]}}, "notes_on_the_results": {"notes": ["DFT reaches this structure both by itself and after a learned potential has taken the relaxation's first steps. No distortion of lower symmetry was looked for, except any that an order of spins or orbitals brings, so the crystal may be unstable against one.", "Through its 6 F, Ag shares corners with 6 Nb. Through its 6 F, Nb shares corners with 6 Ag.", "The crystal lies 10 meV per atom above another structure of this formula, one from the Materials Project in space group P4_2/mcm. That structure has a formation energy of −2.860 eV per atom and 14.6 Å³ per atom, and is listed with 16 atoms in its primitive cell. On its own mesh of k-points, that structure's gap is 3.2 eV in r²SCAN.", "The AgF in the mixture lies 20 meV per atom below a measured form, which is in space group Fm-3m (COD 9008598).", "No moments survive from a start with parallel spins.", "The band gap is indirect, from the zone-boundary point k = (1, 0, −0.5) to the zone-boundary point k = (1, 0, 0). The least direct gap lies at the zone-boundary point k = (1, 0, −0.5). Here k is in the reciprocal axes of the conventional cell."]}, "run_times": {"relaxation_and_ground_state": ["The learned potential PET-MAD, first guess at the structure, which DFT may not use (8 atoms): 13 s on 4 vCPUs (AMD EPYC).", "r²SCAN single point, 2 runs (8 atoms, spin-polarised): 8 s (75 k-points) and 9 s (72 k-points) on 4 vCPUs (AMD EPYC).", "r²SCAN relaxation, 3 runs (8 atoms): from 9 s (48 k-points, 4 steps) to 18 s (72 k-points, 10 steps) on 4 vCPUs (AMD EPYC), summing to 39 s.", "r²SCAN relaxation (8 atoms, 294 k-points, 2 steps): 8 s on 16 vCPUs (AMD EPYC).", "r²SCAN single point with band energies, 2 runs (8 atoms, 72 k-points): 5 s (bands at 20 k-points) and 12 s (bands at 131 k-points) on 4 vCPUs (AMD EPYC).", "Together these used 7.9 vCPU-minutes."]}}